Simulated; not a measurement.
{"formula": "Eu2MgReO6", "space_group": "P2_1/c", "property": "Mössbauer parameters", "of": {"nucleus": "151Eu"}, "method": {"name": "r²SCAN", "program": "dft", "known_error": "In our tests its isomer shifts missed 26 measured ones by 1.3 mm/s on average, of a range of 14."}, "notes": ["The parameters are for atoms at rest. Velocities are for the γ ray of 21.54 keV. The coupling is eQVzz, for the ground level's tabulated quadrupole moment Q of +903 mb (Stone, IAEA, INDC(NDS)-0833, 2021).", "The isomer shift is against EuF₃, from the density at the nucleus by a straight line that is fitted to the measured shifts of 26 sites. It spreads the shifts of Eu(II) about half as widely again as they are measured. For Eu(III) it has held only in oxides and a fluoride. Beside Cl and Br, r²SCAN left that ion partly divalent, and its shift 4 mm/s too low. We haven't compared this nucleus's calculated couplings with measured ones.", "Spin–orbit coupling is left out, which can move the gradients at and beside Eu and Re. In our tests it moved some heavy elements' by next to nothing, and Bi's in Bi₂Se₃ by over half.", "The gradients are those of the magnetic state, whose order, uneven filling of the orbitals or slight distortion can give a site a gradient or an asymmetry that the structure's symmetry forbids.", "In a metal, Eu that is really trivalent or of intermediate valence can come out too nearly divalent, with a shift that is several mm/s too low.", "The remaining notes are on the crystal's structure and ground state.", "r²SCAN can make the volume of a compound of divalent Eu 5% too small.", "The magnetic orders were compared without spin–orbit coupling, which is strong on Re, and can change which is lowest.", "r²SCAN can give a metal moments that are too large, or that the real one lacks, and can choose the wrong order."], "caution": "The crystal's structure or ground state is in some doubt; see the notes after the results.", "structure": {"cell": {"a": 5.515, "b": 5.591, "c": 9.588, "beta": 125.27}, "sites": [["Eu", "4e", 0.2426, 0.0387, 0.7497], ["Mg", "2a", 0, 0, 0], ["Re", "2d", 0.5, 0, 0.5], ["O", "4e", 0.1802, 0.2024, 0.4619], ["O", "4e", 0.256, 0.715, 0.4593], ["O", "4e", 0.3318, 0.0189, 0.2563]], "relaxed_in": "r²SCAN", "starting_structure": "a guess, made by putting other elements into another crystal's structure, and relaxing or resizing it with learned potentials"}, "values": {"sites": {"Eu": {"isomer_shift_mm_per_s": -7.5, "quadrupole_coupling_mm_per_s": null}}}, "ground_state": {"method": "r²SCAN", "program": "dft", "energy_above_hull_meV_per_atom": 0, "magnetic_order": "ferromagnetic"}, "notes_on_the_results": {"notes": ["At Eu the calculation gives a quadrupole coupling eQVzz of −13.35 mm/s, from Vzz = −10.6 at 52° to its shortest bond (to O) and η = 0.62, with Vzz in 10²¹ V/m².", "No quadrupole coupling is given as a value, since the f shell isn't half full, and this calculation can't be relied on for which of its orbitals are filled.", "No hyperfine field is given, since in our tests at Eu and Gd its contact part was 3 to 8 times the whole measured field.", "The remaining notes are on the crystal's structure and ground state.", "Learned potentials relaxed some other structures of this formula and put them higher, and DFT didn't calculate them, so one may still be lower.", "r²SCAN puts europium's filled 4f states too high, which often closes a gap, and then makes its magnetic order unreliable. In that functional the crystal's electrons nearly fill whole bands, so the real one may well be a semiconductor."]}, "run_times": {"this_property": ["r²SCAN single point with electric field gradients, 2 runs (20 atoms, spin-polarised): 71 s (378 k-points) and 4.9 min (768 k-points) on 16 vCPUs."]}}